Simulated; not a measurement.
{"formula": "Mg8ZnN6", "space_group": "P6_3/mcm", "property": "Seebeck coefficient against doping and temperature", "of": {"carriers": "electrons"}, "method": {"name": "Boltzmann equation at a constant relaxation time, on r²SCAN's bands with spin–orbit coupling", "program": "The DFT code and BoltzTraP2 26.3.1", "known_error": "In our only tests with gaps over 1 eV in r²SCAN, on three oxides and TiCoSb, whose gaps reach 2.2 eV, it fell short of all 14 measured coefficients, typically by a third. Our checks add no k-points between the lines that a note describes, so a value can occasionally be off by several times what they show, above all where many bands cross near an edge, as in a supercell."}, "notes": ["Each mass is that of one parabolic band with as many electrons and the same conductivity or Seebeck coefficient.", "The values without an axis are for grains of all orientations side by side.", "While one sign of carrier conducts, the coefficient depends on how the relaxation time changes with energy, and not on its length. The second set of values has scattering in proportion to the density of states, which in doped crystals missed measurements by more, nearly always falling short, and sometimes had the wrong sign.", "The highest power factor is sought among the dopings of 10¹⁷ to 10²¹ per cm³ that give the coefficient the carriers' own sign, and leave the Fermi level within 0.5 eV of the gap.", "Doping only moves the Fermi level in the static crystal's bands, which is crude at 10²¹ per cm³. Phonon drag and polarons are left out, and whether the crystal can be so doped or so heated isn't calculated.", "The remaining notes are on the crystal's structure and ground state.", "The gap in r²SCAN is typically 20 to 30% too narrow, by our tests."], "caution": "Some of these results are doubtful; see the notes after them.", "values": {"net_doping_per_cm3": [1e+18, 1e+19, 1e+20, 1e+21], "seebeck_coefficient_microvolt_per_K": {"300 K": [-284, -114, -31, null], "600 K": [-375, -188, -60, null], "900 K": [-431, -239, -89, null]}, "seebeck_coefficient_with_scattering_by_density_of_states_microvolt_per_K": {"300 K": [-239, -77, -14, null], "600 K": [-323, -140, -28, null], "900 K": [-374, -185, -45, null]}, "seebeck_coefficient_by_axis_microvolt_per_K": {"a": {"300 K": [-284, -114, -30, null], "600 K": [-374, -188, -59, null], "900 K": [-430, -238, -87, null]}, "c": {"300 K": [-285, -114, -33, null], "600 K": [-376, -190, -62, null], "900 K": [-433, -242, -91, null]}}, "conductivity_over_relaxation_time_1e18_per_ohm_m_s": {"300 K": [0.14, 1.3, 11, null], "600 K": [0.13, 1.3, 11, null], "900 K": [0.12, 1.2, 10, null]}, "conductivity_over_relaxation_time_by_axis_1e18_per_ohm_m_s": {"a": {"300 K": [0.14, 1.3, 10, null], "600 K": [0.13, 1.2, 10, null], "900 K": [0.12, 1.2, 9.9, null]}, "c": {"300 K": [0.15, 1.4, 12, null], "600 K": [0.14, 1.3, 12, null], "900 K": [0.13, 1.3, 11, null]}}, "undoped_seebeck_coefficient_microvolt_per_K": {"900 K": -657}, "undoped_seebeck_coefficient_with_scattering_by_density_of_states_microvolt_per_K": {"900 K": -806}, "undoped_seebeck_coefficient_by_axis_microvolt_per_K": {"a": {"900 K": -561}, "c": {"900 K": -862}}, "undoped_conductivity_over_relaxation_time_1e18_per_ohm_m_s": {"900 K": 0.00088}, "undoped_conductivity_over_relaxation_time_by_axis_1e18_per_ohm_m_s": {"a": {"900 K": 0.0009}, "c": {"900 K": 0.00084}}, "undoped_carriers_of_each_sign_per_cm3": {"900 K": 6400000000000000.0}, "fermi_level_above_the_conduction_band_bottom_eV": {"300 K": [-0.02, 0.08, 0.35, null], "600 K": [-0.09, 0.05, 0.34, null], "900 K": [-0.19, 0.0, 0.33, null]}, "conductivity_mass_in_electron_masses": {"300 K": [0.2, 0.21, 0.26, null], "600 K": [0.21, 0.22, 0.26, null], "900 K": [0.23, 0.23, 0.27, null]}, "seebeck_mass_in_electron_masses": {"300 K": [0.19, 0.2, 0.22, null], "600 K": [0.2, 0.2, 0.22, null], "900 K": [0.2, 0.21, 0.22, null]}, "highest_power_factor_over_relaxation_time_1e10_W_per_m_K2_s": {"300 K": 1.8, "600 K": 4.9, "900 K": 8.9}, "doping_at_that_power_factor_per_cm3": {"300 K": 8e+18, "600 K": 2e+19, "900 K": 4e+19}, "seebeck_coefficient_at_that_power_factor_microvolt_per_K": {"300 K": -131, "600 K": -131, "900 K": -135}, "gap_of_these_bands_eV": 1.52}, "structure": {"cell": {"a": 5.941, "c": 12.168}, "sites": [["Mg", "4c", "1/3", "2/3", 0.25], ["Mg", "12k", 0.3288, 0, 0.0796], ["Zn", "2a", 0, 0, 0.25], ["N", "2b", 0, 0, 0], ["N", "4d", "1/3", "2/3", 0], ["N", "6g", 0.3304, 0, 0.25]], "relaxed_in": "r²SCAN", "starting_structure": "a calculated one from the Alexandria database"}, "ground_state": {"method": "r²SCAN", "program": "dft", "energy_above_hull_meV_per_atom": 51, "magnetic_order": "none"}, "notes_on_the_results": {"notes": ["The bands have a gap of 1.52 eV, against a gap of 1.53 eV without spin–orbit coupling.", "The sums count the calculated bands' states within 1.2 eV of the band edges, with BoltzTraP2's limit on the Fermi function's argument (fd._FD_XMAX) set to 60. For the second set, our script finds the mean squared velocity at each energy in bins of 0.005 meV, on up to eight randomly shifted k-meshes.", "BoltzTraP2 interpolated the bands from 126 k-points that symmetry leaves distinct, and misses further points near the edges by about 1 meV. The crystal's lattice planes lie up to 12.2 Å apart, so each k-point near a band edge was put on a line of 12 across the zone, at right angles to those planes. As a check, the sums were repeated with lines of half as many, and with a Fourier series that is smoother from one line to the next, each time with other random shifts. That changes the given tables of Seebeck coefficients and conductivities by 4% or less, with a coefficient's size taken as at least 86 μV/K and at most 500.", "The undoped values hang on the gap, and the coefficient above all on the assumption that electrons and holes have the same relaxation time. At 900 K they hold only for a perfect crystal, since a real one's defects can outnumber so few carriers. At 300 and 600 K so few carriers cross the gap that they aren't given.", "A null Seebeck coefficient at one doping is where the Fermi level would lie over 0.5 eV beyond the gap, which wasn't calculated."]}, "run_times": {"this_property": ["r²SCAN+SOC single point with band energies, 3 runs (30 atoms, 32 k-points): from 17 s (bands at 16 k-points) to 28 s (bands at 45 k-points) on 16 vCPUs (Intel Xeon), summing to 72 s.", "r²SCAN+SOC single point with band energies (30 atoms, 32 k-points, bands at 67 k-points): 48 s on 16 vCPUs (Intel Xeon).", "BoltzTraP2, band interpolation and Boltzmann transport, 3 runs (30 atoms, 13 bands): from 9 s to 16 s (both of those: 126 irreducible k-points) on 4 vCPUs (AMD EPYC), summing to 34 s.", "Together these used 34 vCPU-minutes."]}}